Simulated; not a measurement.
{"formula": "Gd2Au5Al10Si2", "space_group": "I4/mmm", "property": "Mössbauer parameters", "of": {"nucleus": "197Au"}, "method": {"name": "r²SCAN", "program": "dft", "known_error": "Those of linear gold(I) were 11 to 38% too small, and those of square-planar gold(III) up to 1.9 mm/s off, most of all where the measured one is near zero. These runs use the DFT code's usual PAW data, as the ground state did."}, "notes": ["The hyperfine field rests on the calculated magnetic order, leaves out its orbital and dipolar parts, which can be as large, and isn't given as a value. It has hardly been tested at this nucleus, and may be several times off.", "Spin–orbit coupling is left out, which can move the gradients at and beside Gd and Au. In our tests it moved some heavy elements' by next to nothing, and Bi's in Bi₂Se₃ by over half.", "The gradients are those of the magnetic state, whose order, uneven filling of the orbitals or slight distortion can give a site a gradient or an asymmetry that the structure's symmetry forbids.", "The line was fitted to shifts from −1.47 to +2.45 mm/s, so one outside that range may be further off.", "The remaining notes are on the crystal's structure and ground state.", "r²SCAN can choose the wrong magnetic order in a metal."], "caution": "Some of these results are doubtful; see the notes after them.", "values": {"sites": {"Au1": {"isomer_shift_mm_per_s": null, "quadrupole_splitting_mm_per_s": 1.57, "Vzz_1e21_V_per_m2": 14.8, "asymmetry": 0, "Vzz_axis": "along c", "contact_hyperfine_field_T": null}, "Au2": {"isomer_shift_mm_per_s": null, "quadrupole_splitting_mm_per_s": 0.93, "Vzz_1e21_V_per_m2": 8.79, "asymmetry": 0, "Vzz_axis": "along c", "contact_hyperfine_field_T": null}, "Au3": {"isomer_shift_mm_per_s": null, "quadrupole_splitting_mm_per_s": -0.78, "Vzz_1e21_V_per_m2": -7.35, "asymmetry": 0, "Vzz_axis": "along c (towards a neighbouring Si)", "contact_hyperfine_field_T": null}}}, "structure": {"cell": {"a": 4.251, "c": 38.877}, "sites": [["Gd", "4e", 0, 0, 0.1104], ["Au", "2a", 0, 0, 0], ["Au", "4e", 0, 0, 0.2116], ["Au", "4e", 0, 0, 0.4249], ["Al", "4d", 0, 0.5, 0.25], ["Al", "8g", 0, 0.5, 0.0384], ["Al", "8g", 0, 0.5, 0.1746], ["Si", "4e", 0, 0, 0.3633]], "relaxed_in": "r²SCAN", "starting_structure": "a calculated one from the Open Quantum Materials Database"}, "ground_state": {"method": "r²SCAN", "program": "dft", "energy_above_hull_meV_per_atom": 17, "magnetic_order": "antiferromagnetic", "kind_of_order_is_decided_in_this_method": false}, "notes_on_the_results": {"notes": ["The parameters are for atoms at rest. Velocities are for the γ ray of 77.3 keV. The splitting has the sign of eQVzz, for the ground level's tabulated quadrupole moment Q of +547 mb (Stone, IAEA, INDC(NDS)-0833, 2021). A site's number counts its element's sites in the structure's order.", "At Au1 the isomer shift comes out as +5.83 mm/s.", "At Au1 the calculation gives a contact hyperfine field of size 3.4 T.", "At Au2 the isomer shift comes out as +5.49 mm/s.", "At Au2 the calculation gives a contact hyperfine field of size 2.3 T.", "At Au3 the isomer shift comes out as +5.09 mm/s.", "At Au3, a coarser mesh of k-points changes the quadrupole splitting by 0.06 mm/s.", "At Au3 the calculation gives a contact hyperfine field of size 23.1 T.", "By Löwdin's projections in the DFT code, Au1's d orbitals hold 9.51 electrons, and dxy + dx²−y² − (dxz + dyz)/2 − dz² is −0.02, with z along the axis of Vzz; Au2's d orbitals hold 9.48 electrons, and dxy + dx²−y² − (dxz + dyz)/2 − dz² is −0.01, with z along the axis of Vzz; Au3's d orbitals hold 9.52 electrons, and dxy + dx²−y² − (dxz + dyz)/2 − dz² is +0.04, with z along the axis of Vzz. These counts move charge from anions to cations, so they compare only between sites with like neighbours, and to about 0.03 electron. A positive imbalance makes Vzz more positive, but uneven p orbitals, which aren't counted, often outweigh it.", "The isomer shift is against a source in Pt, from the density at the nucleus by a straight line that is fitted to the measured shifts of 12 sites. It misses those by nearly a fifth of their range, so the shift isn't given as a value.", "The remaining notes are on the crystal's structure and ground state.", "The magnetic order is undecided, since the lowest states are too close to rank with confidence."]}, "run_times": {"this_property": ["r²SCAN single point with electric field gradients (38 atoms, 144 k-points, spin-polarised): 82 s on 16 vCPUs (Intel Xeon).", "r²SCAN single point with electric field gradients on a coarser k-mesh as a check (38 atoms, 98 k-points, spin-polarised): 3.2 min on 4 vCPUs (Intel Xeon).", "r²SCAN single point (38 atoms, 128 k-points, spin-polarised): 1.7 min on 16 vCPUs (AMD EPYC).", "Together these used 62 vCPU-minutes."]}}